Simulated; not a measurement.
{"formula": "GeSbS", "space_group": "C2/m", "property": "Mössbauer parameters", "of": {"nucleus": "121Sb"}, "method": {"name": "r²SCAN+rVV10", "program": "dft", "known_error": "In our tests its isomer shifts missed 16 measured ones by 0.5 mm/s on average, and its quadrupole couplings missed 83 measured ones of various elements, three of them Sb's, by 10% in the median."}, "notes": ["The parameters are for atoms at rest. Velocities are for the γ ray of 37.13 keV. The coupling is eQVzz, for the ground level's tabulated quadrupole moment Q of −543 mb (Stone, IAEA, INDC(NDS)-0833, 2021).", "The isomer shift is against InSb, from the density at the nucleus by a straight line that is fitted to the measured shifts of 16 sites. In our tests that line put InSb itself at +0.47 mm/s, and not at zero. How well it ranks similar crystals hasn't been tested.", "Spin–orbit coupling is left out, which can move the gradients at and beside Sb. In our tests it moved some heavy elements' by next to nothing, and Bi's in Bi₂Se₃ by over half."], "structure": {"cell": {"a": 14.663, "b": 3.292, "c": 7.068, "beta": 114.19}, "sites": [["Ge", "4i", 0.0715, 0, 0.3631], ["Sb", "4i", 0.1288, 0, 0.7751], ["S", "4i", 0.3646, 0, 0.7583]], "relaxed_in": "r²SCAN+rVV10", "starting_structure": "a calculated one from the Alexandria database"}, "values": {"sites": {"Sb": {"isomer_shift_mm_per_s": -3.03, "quadrupole_coupling_mm_per_s": 8.4, "Vzz_1e21_V_per_m2": -19.1, "asymmetry": 0.36, "Vzz_axis": "at 37° to its shortest bond (to Ge)"}}}, "ground_state": {"method": "r²SCAN+rVV10", "program": "dft", "energy_above_hull_meV_per_atom": 68, "magnetic_order": "none"}, "notes_on_the_results": {"notes": ["By Löwdin's projections, Sb's valence shell holds 1.79 s and 3.07 p electrons, of which the p orbital along the axis of Vzz holds 1.13 electrons, and the two across it 0.97 each on average. These counts move charge from anions to cations, so they compare only between sites with like neighbours, and to about 0.03 electron. In our tests an imbalance of under 0.2 electron followed the gradient poorly. In a few test crystals an s electron was worth about −19 mm/s of shift, and a p electron +1."]}, "run_times": {"this_property": ["r²SCAN+rVV10 single point with electric field gradients, 2 runs (6 atoms): 13 s (1,323 k-points) and 24 s (2,592 k-points) on 16 vCPUs (AMD EPYC).", "r²SCAN+rVV10 single point (6 atoms, 648 k-points): 11 s on 16 vCPUs (AMD EPYC).", "Together these used 13 vCPU-minutes."]}}